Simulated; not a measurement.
{"formula": "Os2Si3", "space_group": "Pbcn", "property": "point defect", "of": {"defect": "Si vacancy", "site": ["Si", "8d", 0.0742, 0.2048, 0.9427]}, "method": {"name": "HSE06 supercell at one k-point, with the atoms held where r²SCAN left them after a search in PBEsol, and corrected for its size", "program": "VASP 6.6.1, with our DFT code for the band gap and the permittivities, and pydefect 0.10.1 for the correction"}, "notes": ["This method has missed carriers that trap themselves on low-spin Co in its oxides, so it may miss one on Os here, and a level near a band edge may in truth be deeper.", "Each charge's spin was chosen at a k-point that splits degenerate levels, and in PBEsol unless another came close there, so a higher one may be the true one. Only the nearest neighbours are listed, so longer bonds may be left out.", "The remaining notes are on the crystal's structure and ground state.", "In an intermetallic compound, boride, carbide or silicide of a transition metal, the gap in r²SCAN can be too wide as well as too narrow."], "caution": "Some of these results are doubtful; see the notes after them.", "structure": {"cell": {"a": 11.188, "b": 8.963, "c": 5.591}, "sites": [["Os", "4c", 0, 0.0374, 0.25], ["Os", "4c", 0, 0.577, 0.25], ["Os", "8d", 0.2449, 0.1871, 0.2377], ["Si", "8d", 0.0742, 0.2048, 0.9427], ["Si", "8d", 0.1324, 0.3965, 0.397], ["Si", "8d", 0.1804, 0.0636, 0.5895]], "relaxed_in": "r²SCAN", "starting_structure": "a calculated one from the Materials Project"}, "values": {"host_band_gap_eV": 1.42}, "ground_state": {"method": "r²SCAN", "program": "our DFT code", "energy_above_hull_meV_per_atom": 0, "magnetic_order": "none"}, "notes_on_the_results": {"notes": ["Charges from +2 to −4 were calculated, in a supercell of 80 atoms whose images lie 10.6 Å apart. There, at one mean-value k-point, away from Γ, VASP relaxed 18 defect structures with PBEsol, and then, with r²SCAN, the best at each charge that the defect held. A relaxation stops, often at its first step in the second functional, once it is predicted to gain under 4 meV more in the first or 8 meV in the second, and that gain is counted. One that runs out of steps may have up to 50 meV left. The size correction (after Kumagai and Oba) uses a static permittivity of 43 to 65 by axis. Of three sites it is on the one that is lowest at a charge of 0, by 0.18 and 0.21 eV in PBEsol. Its other charges were started only there, and on another site its levels may differ.", "VASP then ran HSE06 on four of the defect's structures and on the perfect cell, with the atoms held. Those are the states that were stable in r²SCAN or might become so, and the hybrid hasn't tested any other charge. The valence-band top is the perfect cell's highest level, moved by r²SCAN's step from its k-point to the true top, and the gap of 1.4 eV is HSE06's by our DFT code. These values leave out spin–orbit coupling, which narrows the ground state's gap by 0.09 eV.", "As the Fermi level rises through the gap, the defect's charge seems to go from 0 to −1, then −2, then −4. (0/−1) isn't settled, and came out 0.22 eV above the valence-band top and 1.21 eV below the conduction-band bottom. (−1/−2) isn't settled, and came out 0.62 eV above the valence-band top and 0.80 eV below the conduction-band bottom. (−2/−4) isn't settled: at a charge of −3, its hole might trap itself in so polar a crystal, and no distortion that would trap it was calculated. Whatever that state's energy, the charges −2 and −4 cross 0.66 eV above the valence-band top and 0.76 eV below the conduction-band bottom. The charge of −2 may not be stable at all, since the state at a charge of −3 may lie lower. No positive state was found to be stable in the gap.", "Counting from the valence-band top, the study from r²SCAN's energies, in the same gap, has (0/−1) at 0.31 eV; (−1/−4) unsettled at 0.68 eV. Not all of that study's levels are settled.", "At a charge of 0, its 5 nearest Os (at first 2.38 to 2.56 Å away) move by under 0.05 Å on average, and its 3 nearest Si (at first 2.63 to 2.81 Å away) move about 0.1 Å inwards. At a charge of −1, with one unpaired electron and 63% of the atoms' spin on one Os, its 5 nearest Os (at first 2.38 to 2.56 Å away) move by under 0.05 Å on average, and its 3 nearest Si (at first 2.63 to 2.81 Å away) move about 0.1 Å inwards. At a charge of −2, with two unpaired electrons and 66% of the atoms' spin on two Os, its 5 nearest Os (at first 2.38 to 2.56 Å away) move about 0.05 Å outwards, and its 3 nearest Si (at first 2.63 to 2.81 Å away) move about 0.15 Å inwards. At a charge of −4, one Si atom nearby moves 1.0 Å, to lie between two empty sites, and then has 5 Os at 2.35 to 2.75 Å and 2 Si at 2.61 to 2.79 Å.", "The study in r²SCAN has these doubts, which the hybrid hasn't tested. A separate search, for the crystal's doping limits, found this defect lower, with a formation energy at the valence-band top of 5.29 eV at a charge of −4, though perhaps on another site. So a stable charge or a level may be missing or wrong here.", "The remaining notes are on the crystal's structure and ground state.", "Learned potentials relaxed some other structures of this formula and put them higher, and DFT didn't calculate them, so one may still be lower."], "on_the_method": {"known_error": "This sort of defect wasn't checked systematically, but donors' levels deeper than 0.1 eV were 0.3 eV from measured ones on average, and anion vacancies' 0.5 eV."}}, "run_times": {"this_property": ["Our DFT code, r²SCAN single point (40 atoms, 16 k-points): 29 s on 4 vCPUs (Intel Xeon).", "Our DFT code, HSE06 single point with band energies (40 atoms, 45 k-points, bands at 2 k-points): 3.7 min on 32 vCPUs (AMD EPYC).", "Our DFT code, r²SCAN single point with band energies (40 atoms, 32 k-points, bands at 4 k-points): 13 s on 16 vCPUs (Intel Xeon).", "Our DFT code, r²SCAN DFPT Γ-point phonons, permittivity and Born charges with their ground state (40 atoms, 54 k-points, 200-point k-mesh for the density and further k-points of its own for the field's response): 5.1 min on 16 vCPUs (AMD EPYC).", "pydefect, finite-size charge corrections, 21 runs: 2 to 4 s each on 4 vCPUs, summing to 55 s.", "Its runs, timed or not, include those on the perfect crystal, and the semilocal search for the defect's structures."]}}